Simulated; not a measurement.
{"formula": "MgCoF5", "space_group": "Immm", "property": "refractive index and optical absorption", "method": {"name": "r²SCAN+U by independent particles, moved to HSE06's gap, without excitons, local fields, phonons or spin–orbit coupling", "program": "dft", "known_error": "We have no test on magnets, and in our tests on 54 other crystals with direct gaps over 1.2 eV, it missed the refractive index measured below the gap by 3% on average."}, "notes": ["In a magnet one shift for all transitions is crude, and those within an ion's own shell, which colour many such crystals, are missing.", "The onsets share the error of HSE06's gap. In our tests on 44 magnetic insulators of 3d metals, HSE06 missed the measured gap, mostly an edge of absorption, by 0.7 eV on average, and was usually too wide.", "The remaining notes are on the crystal's structure and ground state.", "In our tests on five chlorides and bromides, the gap in r²SCAN with a U was up to 1.5 eV too narrow. We have tested no fluoride, whose gap may be several eV too narrow.", "r²SCAN+U can choose the wrong magnetic order, or give one to a crystal that really has none."], "structure": {"cell": {"a": 3.701, "b": 6.299, "c": 7.527}, "sites": [["Mg", "2a", 0, 0, 0], ["Co", "2c", 0.5, 0.5, 0], ["F", "2d", 0.5, 0, 0.5], ["F", "4h", 0, 0.3092, 0.5], ["F", "4i", 0, 0, 0.2528]], "relaxed_in": "r²SCAN+U (U = 2.3 eV on Co)", "starting_structure": "a calculated one from the Alexandria database"}, "values": {"refractive_index_at_long_wavelengths": 1.51, "electronic_permittivity": 2.28, "refractive_index_at_589_nm": 1.53, "refractive_index_at_589_nm_by_polarisation": {"along a": 1.52, "along b": 1.52, "along c": 1.56}, "birefringence_at_long_wavelengths": 0.039, "birefringence_at_589_nm": 0.044, "abbe_number": 30, "onset_of_direct_absorption_at_1_per_μm_eV": 4.48, "onset_above_band_gap_eV": 0.1, "onset_of_direct_absorption_at_10_per_μm_eV": 5.22, "direct_absorption_at_589_nm_per_μm": 0, "efficiency_of_an_ideal_solar_cell_0.5_μm_thick_by_direct_absorption_percent": 0.0}, "ground_state": {"method": "r²SCAN+U", "program": "dft", "energy_above_hull_meV_per_atom": 87, "magnetic_order": "antiferromagnetic"}, "notes_on_the_results": {"notes": ["Every transition is moved up by 1.62 eV, which makes the least direct gap 4.38 eV, as in HSE06. That is also its band gap.", "The transition across r²SCAN+U's least direct gap is forbidden or nearly so: its Kane energy 2|p|²/m is under 0.01 eV. No transition at that point up to 3.0 eV higher has a mean Kane energy of 1 eV.", "Some polarisation reaches 1 per μm at 4.44 eV, and at 5.15 eV all of them do, a spread of 0.70 eV. By axis, it is first reached at 5.15 eV along a, 4.79 eV along b and 4.44 eV along c. In between, the strongest absorption falls back to 0.64 per μm, at 4.73 eV.", "Up to 11 eV, the mean ε₂, smoothed by 0.1 eV, has peaks of 2.2 at 5.4 eV, 1.4 at 6.9 eV, 0.83 at 7.9 eV and 1.5 at 8.5 eV.", "The remaining notes are on the crystal's structure and ground state.", "Another structure of this formula, one built by analogy with a form of ZnCoF₅, in space group P-1, lies 52 meV per atom below the crystal."]}, "run_times": {"this_property": ["HSE06 single point with band energies (14 atoms, 45 k-points, bands at 7 k-points, spin-polarised): 58 s on 16 vCPUs (Intel Xeon).", "r²SCAN+U single point with independent-particle optics (14 atoms, 243 k-points, 112 bands, k·p interpolation between the k-points, spin-polarised): 83 s on 16 vCPUs (Intel Xeon).", "r²SCAN+U single point with independent-particle optics (14 atoms, 243 k-points, 1 k-point for the optics, 32 empty bands, spin-polarised): 18 s on 16 vCPUs (Intel Xeon).", "Together these used 42 vCPU-minutes."]}}